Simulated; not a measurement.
{"formula": "BaZn(SeO4)2", "space_group": "R-3", "property": "effective masses", "method": {"name": "r²SCAN without spin–orbit coupling or phonons, as the bare bands' conductivity masses, averaged over each edge's carriers at 300 K", "program": "The DFT code and BoltzTraP2 26.3.1", "known_error": "We have no test on bands as narrow as its holes', whose masses depend strongly on the functional, and whose real carriers often hop as small polarons, while in our tests the electrons' masses of 12 semiconductors were 8% off HSE06's."}, "notes": ["A carrier's mass is the harmonic mean over directions.", "The distance to the next band is the least at one k-point, among the states within 0.1 eV of the edge.", "Coordinates of k are in the reciprocal axes of the conventional cell.", "The remaining notes are on the crystal's structure and ground state.", "The gap in r²SCAN is typically 20 to 30% too narrow, by our tests."], "values": {"electron_mass_mₑ": 0.52, "electron_masses_by_direction_mₑ": {"in the ab plane": 0.48, "along c": 0.61}, "electron_density_of_states_mass_mₑ": 0.51, "effective_density_of_conduction_states_at_300_K_per_cm3": 9.1e+18, "conduction_bottom_at": "Γ", "distance_to_the_next_conduction_band_eV": 1.31, "hole_mass_mₑ": 5.1, "hole_masses_by_direction_mₑ": {"in the ab plane": 4.2, "along c": 8.3}, "hole_density_of_states_mass_mₑ": 13, "effective_density_of_valence_states_at_300_K_per_cm3": 1.2e+21, "valence_top_at": "zone-boundary point k = (0, 0, 1.5)", "distance_to_the_next_valence_band_eV": 0.0}, "structure": {"cell": {"a": 5.031, "c": 22.607}, "sites": [["Ba", "3a", 0, 0, 0], ["Zn", "3b", 0, 0, 0.5], ["Se", "6c", 0, 0, 0.2415], ["O", "6c", 0, 0, 0.3146], ["O", "18f", 0.013, 0.3567, 0.8882]], "relaxed_in": "r²SCAN", "starting_structure": "a calculated one from the Alexandria database"}, "ground_state": {"method": "r²SCAN", "program": "dft", "energy_above_hull_meV_per_atom": 23, "magnetic_order": "none"}, "notes_on_the_results": {"notes": ["Two bands meet at the valence top."]}, "run_times": {"this_property": ["r²SCAN single point with band energies (12 atoms, 64 k-points, bands at 56 k-points): 11 s on 4 vCPUs (AMD EPYC).", "r²SCAN single point with band energies, 4 runs (12 atoms, 64 k-points): from 8 s (bands at 232 k-points) to 16 s (bands at 320 k-points) on 16 vCPUs (AMD EPYC), summing to 45 s.", "BoltzTraP2, band interpolation and Boltzmann transport (12 atoms, 6 bands, 543 irreducible k-points): 6 s on 4 vCPUs (AMD EPYC).", "Together these used 13 vCPU-minutes."]}}